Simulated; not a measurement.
{"property": "core-level binding energies and their shifts (XPS)", "surface": "hydroxylated monoclinic ZrO₂(-111), with 4.5 bridging OH per nm²", "species": "SiH2(NEt2)2 (bis(diethylamino)silane), adsorbed whole. Its Si is bonded to 1 O of the surface; 2 of its H are each bonded to 1 Zr of the surface; 1 of its N is bonded to 1 Zr of the surface. It accepts 1 hydrogen bond. Within the slab 1 Zr–O bond opened.", "structure_from": "r²SCAN+rVV10 in our DFT code relaxed it, after a search with a learned potential. It's the lowest structure found in which the adsorbate stays whole, and its reactions, which may lead lower, weren't searched for. In that functional it lies at -1.81 eV from the clean slab and the free adsorbate.", "series": ["Core levels after adsorption of the disubstituted silanes, SiH2X2, on hydroxylated monoclinic ZrO₂(-111), with 4.5 bridging OH per nm², changing the group X", "Core levels after adsorption of SiH2(NEt2)2 on hydroxylated crystalline oxides, changing the oxide", "Core levels after adsorption of SiH2(NEt2)2 on monoclinic ZrO₂(-111), changing how the surface is ended"], "slab": "The slab was cut from the bulk crystal, with 3 trilayers, of which the lowest is held. Water was split on it, at places that were sought with the learned potential PET-MAD and ranked in r²SCAN+rVV10. Its back has the same ending, which is held too. Here its cell has 34 H, 78 O, 36 Zr, Si, 8 C and 2 N in all, on 1.33 nm², which makes 0.75 of the added species per nm². Every OH bridges two Zr, whereas half of those on the like face of HfO₂ are terminal, so the two differ in their sites as well as their cation.", "definition": "A binding energy is the energy that takes one electron out of that atom's core shell, with the other electrons relaxed and the nuclei held, as in the main line of an X-ray photoelectron spectrum (XPS). It counts from the clean face's vacuum level, with the substrate's own lines held where they are on the clean face, as spectra are aligned in practice. A measured spectrum counts from the sample's Fermi level, and so lies several eV lower, so it's the distances between the lines here, the substrate's included, that compare with one. A shift is this line less the other, so that a positive one is a higher binding energy. Its initial-state part is the change in the depth of the shell's Kohn–Sham level without a hole, and its final-state part is the rest, which is negative where the hole is better screened. Satellites, multiplets and vibrations are left out.", "method": "Plane-wave PAW DFT in VASP 6.6.1, in r²SCAN, HSE06 and PBEsol, all on that one structure, with a cutoff of 450 eV, real-space projectors, Gaussian smearing of 0.05 eV, the Γ point, and the Coulomb kernel cut off across the vacuum. The PAW files are H, O, Zr_sv, Si_GW, C and N_GW. Each energy is the difference of two self-consistent total energies, with and without the hole (ΔSCF). The hole is spherical and has no spin, and the rest of the core is frozen. The runs have no spin. The electron leaves the slab. Our own classical correction turns the thin slab, with a hole in every cell, into a thick solid with one hole. It treats the hole as a charge in a layered dielectric (after Komsa and Pasquarello, Phys. Rev. Lett. 110, 095505, 2013), whose permittivity is the slab's own answer to a field in r²SCAN. With a hole the bands' fillings are held, with few or no empty bands, so VASP's warnings of too few bands and of their order are expected. The energy is minimised until a step gains under 3 meV, or for at most 16 steps (twice, if those still gain over 30), in PBEsol from the ground state's orbitals, and then in each other functional from the last one's. That aims at the state which grows out of the ground state, though where the hole pulls an empty level down, electrons can drift into it. Charges are Bader's, from critic2, and count the hole's own. They're only a rough guide to a shift, since a hole makes its atom's basin swell, and the border between two atoms of one element moves easily. So a species' gain of Bader electrons overstates what the hole draws from the slab, most of all where its atom is bonded to the surface. A bond here is a distance within about 0.4 Å of the sum of two covalent radii.", "scale": "The calculation gives only differences, so each functional is made to match one measured line of each element, which no shift depends on: Si 2p3/2 at 107.1 eV in SiH4 gas (our estimate from the 107.3 eV that Ozaki et al., 2016 give for Si 2p, which we take for the doublet's centre); N 1s at 405.52 eV in NH3 gas (as given by Jana and Herbert, 2023); C 1s at 290.84 eV in CH4 gas (as given by Wang and Chong, 2025); Zr 3d5/2 at 178.8 eV from the Fermi level in zirconium (as given by the X-Ray Data Booklet), with HSE06 made to match r²SCAN on ZrCl4 gas instead; O 1s at 539.9 eV in H2O gas (as given by Ozaki et al., 2016). ", "known_errors": "Our lab check was on OH, water and small molecules on oxides, half of them on TiO₂. r²SCAN missed 14 measured shifts between two lines of one element in one sample by 0.30 eV on average, or 11% of their mean size (HSE06 by 0.31 eV and PBEsol by 0.29 eV), and by 1.1 at most, and had the right sign in 14 of the 14 of 0.2 eV or more. It missed 4 distances between lines of unlike elements by 0.34 eV on average, or 0.16% (HSE06 by 0.26 eV and PBEsol by 0.53 eV), and by 0.5 at most. That met our own marks. It had no case like this one, with such a species on this sort of substrate, so these values' errors may be larger. A transition metal's own line in a compound is less sure: r²SCAN missed 6 measured shifts of Ti, Cr, Fe and Co between gases by 0.45 eV on average, or 18% (HSE06 by 0.30 eV). The scale of Zr is set in a metallic crystal, and carries over to other materials less well. On such scales r²SCAN's binding energies of gases were off from measurements by -0.1 to +0.1 eV for Sn, -1.2 to -0.3 eV for Ti, -1.1 to -0.3 eV for Cr, +0.3 to +0.4 eV for Fe and +0.2 to +0.9 eV for Co (at most 0.3%), and no other element was tested. A distance between such a line and another element's has that error too, and shifts between like compounds should be surer. On the molecules by which we chose the PAW files, r²SCAN's shifts differed on average from those of all-electron PySCF, whose whole core relaxes, by 0.18 eV for Si (7%; 6 molecules; 0.11 eV in the final-state part alone), 0.04 eV for N (1%; 8 molecules; 0.02 eV in the final-state part alone), 0.05 eV for C (1%; 10 molecules; 0.03 eV in the final-state part alone), 0.05 eV for Zr (2%; 4 molecules; 0.05 eV in the final-state part alone) and 0.03 eV for O (2%; 8 molecules; 0.05 eV in the final-state part alone). In tests on a few insulators and semiconductors, a line moved by 0.03 eV on average and 0.16 at most with the holes twice as far apart, at the same coverage (21 holes, in PBEsol); by 0.03 eV on average and 0.10 at most with a thicker slab (9 holes, in PBEsol); by 0.01 eV on average and 0.08 at most with a finer k-mesh (15 holes, in PBEsol); by 0.03 eV on average and 0.13 at most with a cutoff of 600 eV and exact projectors (9 holes, in r²SCAN). Between our thin slabs of one compound, the distance of the substrate's own lines from each other varies by up to about 0.4 eV (0.7 in SrTiO₃). No shift of a surface species from a free molecule was checked against measurements, and such a one also has the error of the face's vacuum level. The lines are for this coverage, and include the field of the species in the other cells. In three PBEsol tests outside metals, a quarter of the coverage moved a line by 0.14 to 0.37 eV, or 14 to 27% of the species' change to the vacuum level. A line also depends on its structure: bonds 0.02 Å shorter moved one molecule's Hf 4f by 0.22 eV.", "not_calculated": "The lines of 1 further sort of atom in or beside the species.", "substrate": {"about": "Its own lines are of a hole on one atom near the clean slab's middle, which is only 5 Å under its outermost atoms, moved by their initial-state shifts to the mean of that element's atoms there.", "binding_energy_eV": {"Zr 3d5/2": {"r²SCAN": 186.1, "HSE06": 186.12, "PBEsol": 185.78}, "O 1s": {"r²SCAN": 534.66, "HSE06": 534.63, "PBEsol": 534.83}}, "standard_deviation_of_those_atoms'_levels_in_r²SCAN_eV": {"Zr": 0.05, "O": 0.22}, "electronic_permittivity_in_the_slab's_middle_in_r²SCAN": 4.9, "change_of_the_vacuum_level_from_the_clean_face's_in_r²SCAN_eV": -0.26}, "lines": [{"line": "Si 2p3/2", "atom": "Si1", "which_is": "Si in SiH2(NEt2)2, bonded to 2 H and 2 N, and to O of the surface", "atoms_like_it_with_itself": 1, "bond_lengths_ang": {"H": [1.59, 1.6], "N": [1.76, 1.8], "surface O": [1.71]}, "height_over_the_clean_face's_outermost_heavy_atom_ang": 0.6, "binding_energy_eV": {"r²SCAN": 105.72, "HSE06": 105.82, "PBEsol": 105.62}, "shifts": [{"from": "free SiH2(NEt2)2's Si bonded to 2 H and 2 N", "eV": {"r²SCAN": -0.4, "HSE06": -0.34, "PBEsol": -0.44}, "initial-state_part_in_r²SCAN_eV": 1.1, "final-state_part_in_r²SCAN_eV": -1.5}], "in_r²SCAN": {"bader_charge_without_and_with_the_hole_e": [2.97, 2.58], "species'_gain_of_bader_electrons_with_the_hole": 0.33, "correction_for_the_hole's_images_already_included_eV": 2.59}}, {"line": "N 1s", "atom": "N2", "which_is": "N in SiH2(NEt2)2, bonded to 2 C and Si, and to Zr of the surface", "atoms_like_it_with_itself": 1, "bond_lengths_ang": {"C": [1.48, 1.49], "Si": [1.8], "surface Zr": [2.58]}, "height_over_the_clean_face's_outermost_heavy_atom_ang": 1.0, "binding_energy_eV": {"r²SCAN": 403.09, "HSE06": 403.17, "PBEsol": 403.25}, "shifts": [{"from": "free SiH2(NEt2)2's N bonded to 2 C and Si", "eV": {"r²SCAN": -0.47, "HSE06": -0.41, "PBEsol": -0.47}, "initial-state_part_in_r²SCAN_eV": 0.95, "final-state_part_in_r²SCAN_eV": -1.42}], "in_r²SCAN": {"bader_charge_without_and_with_the_hole_e": [-1.51, -1.31], "species'_gain_of_bader_electrons_with_the_hole": 0.2, "correction_for_the_hole's_images_already_included_eV": 2.64}}, {"line": "C 1s", "atom": "C3", "which_is": "C in SiH2(NEt2)2, bonded to 2 H, N and C", "atoms_like_it_with_itself": 4, "bond_lengths_ang": {"H": [1.09, 1.09], "N": [1.48], "C": [1.52]}, "height_over_the_clean_face's_outermost_heavy_atom_ang": 1.5, "binding_energy_eV": {"r²SCAN": 289.93, "HSE06": 289.98, "PBEsol": 289.95}, "shifts": [{"from": "free SiH2(NEt2)2's C bonded to 2 H, N and C", "eV": {"r²SCAN": -1.23, "HSE06": -1.22, "PBEsol": -1.23}, "initial-state_part_in_r²SCAN_eV": 0.0, "final-state_part_in_r²SCAN_eV": -1.23}], "in_r²SCAN": {"bader_charge_without_and_with_the_hole_e": [0.32, -0.76], "species'_gain_of_bader_electrons_with_the_hole": 0.15, "range_of_the_like_atoms'_initial-state_shifts_from_this_one_eV": [-0.02, 0.26], "correction_for_the_hole's_images_already_included_eV": 2.71}}, {"line": "N 1s", "atom": "N4", "which_is": "N in SiH2(NEt2)2, bonded to 2 C and Si", "atoms_like_it_with_itself": 1, "bond_lengths_ang": {"C": [1.47, 1.47], "Si": [1.76]}, "hydrogen_bonds": ["accepted from O, 1.90 Å from the H"], "height_over_the_clean_face's_outermost_heavy_atom_ang": 1.7, "binding_energy_eV": {"r²SCAN": 402.86, "HSE06": 402.9, "PBEsol": 403.05}, "shifts": [{"from": "free SiH2(NEt2)2's N bonded to 2 C and Si", "eV": {"r²SCAN": -0.67, "HSE06": -0.65, "PBEsol": -0.65}, "initial-state_part_in_r²SCAN_eV": 0.64, "final-state_part_in_r²SCAN_eV": -1.31}], "in_r²SCAN": {"bader_charge_without_and_with_the_hole_e": [-1.53, -1.33], "species'_gain_of_bader_electrons_with_the_hole": 0.19, "correction_for_the_hole's_images_already_included_eV": 2.74}}, {"line": "C 1s", "atom": "C5", "which_is": "C in SiH2(NEt2)2, bonded to 3 H and C", "atoms_like_it_with_itself": 4, "bond_lengths_ang": {"H": [1.09, 1.09, 1.09], "C": [1.52]}, "height_over_the_clean_face's_outermost_heavy_atom_ang": 3.0, "binding_energy_eV": {"r²SCAN": 289.57, "HSE06": 289.59, "PBEsol": 289.59}, "shifts": [{"from": "free SiH2(NEt2)2's C bonded to 3 H and C", "eV": {"r²SCAN": -0.63, "HSE06": -0.62, "PBEsol": -0.64}, "initial-state_part_in_r²SCAN_eV": 0.31, "final-state_part_in_r²SCAN_eV": -0.94}], "in_r²SCAN": {"bader_charge_without_and_with_the_hole_e": [-0.01, -1.11], "species'_gain_of_bader_electrons_with_the_hole": 0.14, "range_of_the_like_atoms'_initial-state_shifts_from_this_one_eV": [-0.23, 0.04], "correction_for_the_hole's_images_already_included_eV": 2.9}}, {"line": "Zr 3d5/2", "atom": "Zr6", "which_is": "surface Zr bonded to 6 O, and to N of the species", "atoms_like_it_with_itself": 1, "bond_lengths_ang": {"O": [2.01, 2.05, 2.08, 2.11, 2.27, 2.44], "species N": [2.58]}, "height_over_the_clean_face's_outermost_heavy_atom_ang": -1.5, "binding_energy_eV": {"r²SCAN": 185.91, "HSE06": 185.93, "PBEsol": 185.6}, "shifts": [{"from": "the substrate's own line", "eV": {"r²SCAN": -0.2, "HSE06": -0.19, "PBEsol": -0.18}, "initial-state_part_in_r²SCAN_eV": -0.21, "final-state_part_in_r²SCAN_eV": 0.01}], "in_r²SCAN": {"bader_charge_without_and_with_the_hole_e": [2.62, 2.66], "correction_for_the_hole's_images_already_included_eV": 2.38}}, {"line": "O 1s", "atom": "O7", "which_is": "surface O bonded to 3 Zr, and to Si of the species", "atoms_like_it_with_itself": 1, "bond_lengths_ang": {"Zr": [2.17, 2.31, 2.44], "species Si": [1.71]}, "height_over_the_clean_face's_outermost_heavy_atom_ang": -1.1, "binding_energy_eV": {"r²SCAN": 535.26, "HSE06": 535.27, "PBEsol": 535.37}, "shifts": [{"from": "the substrate's own line", "eV": {"r²SCAN": 0.6, "HSE06": 0.63, "PBEsol": 0.54}, "initial-state_part_in_r²SCAN_eV": 0.28, "final-state_part_in_r²SCAN_eV": 0.32}], "in_r²SCAN": {"bader_charge_without_and_with_the_hole_e": [-1.51, -0.92], "correction_for_the_hole's_images_already_included_eV": 2.44}}, {"line": "Zr 3d5/2", "atom": "Zr8", "which_is": "surface Zr bonded to 6 O and H", "atoms_like_it_with_itself": 1, "bond_lengths_ang": {"O": [2.07, 2.1, 2.11, 2.16, 2.17, 2.17], "H": [2.18]}, "height_over_the_clean_face's_outermost_heavy_atom_ang": -1.8, "binding_energy_eV": {"r²SCAN": 186.19, "HSE06": 186.22, "PBEsol": 185.86}, "shifts": [{"from": "the substrate's own line", "eV": {"r²SCAN": 0.09, "HSE06": 0.1, "PBEsol": 0.08}, "initial-state_part_in_r²SCAN_eV": 0.08, "final-state_part_in_r²SCAN_eV": 0.01}], "in_r²SCAN": {"bader_charge_without_and_with_the_hole_e": [2.6, 2.63], "correction_for_the_hole's_images_already_included_eV": 2.37}}, {"line": "Zr 3d5/2", "atom": "Zr9", "which_is": "surface Zr bonded to 7 O and H", "atoms_like_it_with_itself": 1, "bond_lengths_ang": {"O": "2.10 to 2.38", "H": [2.15]}, "height_over_the_clean_face's_outermost_heavy_atom_ang": -1.2, "binding_energy_eV": {"r²SCAN": 186.35, "HSE06": 186.37, "PBEsol": 185.99}, "shifts": [{"from": "the substrate's own line", "eV": {"r²SCAN": 0.24, "HSE06": 0.25, "PBEsol": 0.21}, "initial-state_part_in_r²SCAN_eV": 0.26, "final-state_part_in_r²SCAN_eV": -0.02}], "in_r²SCAN": {"bader_charge_without_and_with_the_hole_e": [2.66, 2.68], "correction_for_the_hole's_images_already_included_eV": 2.4}}], "agreement_of_the_functionals": {"shifts_whose_sign_they_agree_on": 8, "shifts_whose_sign_they_disagree_on": 0, "other_shifts_within_0.1_eV_of_zero_in_one_or_more": 1, "their_mean_span": "0.04 eV, or 8% of the shifts' mean size"}, "clean_face's_top_atoms'_binding_energies_in_r²SCAN_eV": ["O bonded to H and 2 Zr, 0.0 Å deep: 535.68", "O bonded to H and 2 Zr, 0.3 Å deep: 536.22", "Zr bonded to 7 O, 1.2 Å deep: 186.55", "O bonded to 3 Zr, 1.2 Å deep: 534.07", "Zr bonded to 6 O, 1.7 Å deep: 185.88", "O bonded to 4 Zr, 2.6 Å deep: 534.58", "Zr bonded to 7 O, 2.0 Å deep: 186.24", "O bonded to 3 Zr, 1.8 Å deep: 534.34", "O bonded to 3 Zr, 2.8 Å deep: 534.17"], "structure": {"about": "In Å, with z along the outward normal. The atoms with lines are numbered, and the rest of the species and the slab's nearest atoms follow.", "cell_ang": [[11.97, 0.0, 0.0], [-4.981, 11.115, 0.0], [0.0, 0.0, 25.0]], "atoms": ["Si1 0.00 0.00 0.00", "N2 -0.97 1.47 0.38", "C3 -0.22 2.61 0.96", "N4 0.85 -1.04 1.13", "C5 0.04 2.52 2.46", "Zr6 -1.48 1.82 -2.12", "O7 -0.14 -0.18 -1.70", "Zr8 1.79 0.54 -2.40", "Zr9 -1.79 -1.80 -1.76", "H 1.37 0.78 -0.28", "H -1.26 -0.95 0.15", "C 2.80 -0.26 2.56", "C 2.31 -1.00 1.32", "C 0.13 -1.69 2.23", "C 0.55 -3.13 2.50", "H 2.50 0.79 2.52", "H 2.42 -0.70 3.48", "H 3.89 -0.29 2.59", "H 2.75 -0.51 0.45", "H 2.69 -2.03 1.32", "H 0.23 -1.11 3.15", "H -0.94 -1.68 1.97", "H 1.58 -3.20 2.84", "H 0.43 -3.75 1.61", "H -0.08 -3.55 3.29", "C -2.22 1.22 1.14", "C -3.20 2.38 1.09", "H 0.43 1.54 2.74", "H -0.87 2.70 3.05", "H 0.77 3.27 2.75", "H -0.75 3.53 0.72", "H 0.73 2.67 0.43", "H -2.70 0.34 0.72", "H -1.98 0.99 2.19", "H -2.78 3.33 1.44", "H -3.57 2.54 0.08", "H -4.07 2.16 1.72", "H 0.45 -2.37 -0.17", "O -1.86 3.77 -1.81", "O -1.44 1.39 -4.12", "O 3.67 0.07 -1.68", "O -2.66 0.19 -1.62", "O -0.63 -2.40 -3.40", "O 2.06 -1.47 -2.97", "O -2.58 -3.75 -1.74", "O 2.95 2.15 -3.11", "O 0.57 2.32 -2.23", "O 1.27 0.48 -4.51", "O -3.40 -1.64 -3.22", "O 0.01 -2.85 -0.89", "O -3.57 2.25 -2.90", "O -3.84 -2.09 -0.59", "H -5.47 1.13 0.01", "H -3.54 6.16 -0.22", "O 0.67 4.85 -0.88", "H -4.32 -1.34 -0.21", "O -5.50 1.00 -0.94", "O -3.08 5.40 -0.61", "H 1.19 5.47 -0.35", "Zr -3.93 4.30 -2.31", "O -7.59 2.00 0.28"]}, "run_times": ["the ground state of a slab in VASP, in PBEsol and then r²SCAN and then HSE06, with its answer to a field (159 atoms): 2,622 s on 16 vCPUs (Intel Xeon).", "a core hole of a slab in VASP, in PBEsol and then r²SCAN and then HSE06, 9 runs (159 atoms): 1,805 to 3,098 s each on 16 vCPUs (AMD EPYC, Intel Xeon)."]}